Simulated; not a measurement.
{"formula": "Au2ZrIn", "space_group": "Fm-3m", "property": "Bader charges", "method": {"name": "r²SCAN, with Bader's analysis of the density", "program": "our DFT code", "known_error": "In our tests on over 100 crystals, our DFT code's and VASP's mean charges of an element differed by 0.01 e in the median, and by about 0.3 e at most, in perchlorates, where our DFT code's match a calculation with all the electrons."}, "notes": ["A Bader charge is not an oxidation state: in a salt it's usually smaller, and in an alloy it also counts how the atoms share the space.", "Our own script averages the atoms' charges, and gives any maximum of the density on a bond between two like atoms of a non-metal or metalloid to those atoms.", "Electrons between the atoms, as in an electride, count as an atom's unless the density has a maximum there.", "The values leave out spin–orbit coupling."], "structure": {"cell": {"a": 6.77}, "sites": [["Au", "8c", 0.25, 0.25, 0.25], ["Zr", "4a", 0, 0, 0], ["In", "4b", 0.5, 0.5, 0.5]], "relaxed_in": "r²SCAN", "starting_structure": "a measured one from the Crystallography Open Database"}, "values": {"mean_charges_e": {"Au": -1.13, "Zr": 1.74, "In": 0.52}, "mean_basin_volumes_Å3": {"Au": 23.1, "Zr": 14.0, "In": 17.4}}, "ground_state": {"method": "r²SCAN", "program": "our DFT code", "energy_above_hull_meV_per_atom": 29, "magnetic_order": "none"}, "run_times": {"this_property": ["Our DFT code, r²SCAN single point with Bader charges (4 atoms, 14×14×14 k-mesh): 8 s on 4 vCPUs (AMD EPYC)."]}}